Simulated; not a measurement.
{"formula": "Gd2SiO5", "space_group": "C2/c", "property": "effective masses", "method": {"name": "r²SCAN without spin–orbit coupling or phonons, as the bare bands' conductivity masses, averaged over each edge's carriers at 300 K", "program": "The DFT code and BoltzTraP2 26.3.1", "known_error": "We have no test on magnets or on bands as narrow as its electrons' and holes', whose masses depend strongly on the functional, and whose real carriers often hop as small polarons."}, "notes": ["A carrier's mass is the harmonic mean over directions.", "The distance to the next band is the least at one k-point, among the states within 0.1 eV of the edge.", "Spin–orbit coupling on its heavy atoms can change the masses markedly.", "The moments are held in their order, which a real crystal may have lost at 300 K. Another order, even of nearly the same energy, can halve or double a heavy mass.", "Values are capped at 50 mₑ. A heavier mass is only rough, and the interpolation's noise can make it far too light.", "The remaining notes are on the crystal's structure and ground state.", "The gap in r²SCAN is typically 20 to 30% too narrow, by our tests.", "r²SCAN can choose the wrong magnetic order, or give one to a crystal that really has none."], "caution": "Some of these results are doubtful; see the notes after them.", "values": {"electron_mass_mₑ": "over 50", "electron_masses_by_direction_mₑ": {"at 15° from c": "over 50", "along b": "over 50", "at 15° from the normal to the bc plane": "over 50"}, "electron_density_of_states_mass_mₑ": 20, "effective_density_of_conduction_states_at_300_K_per_cm3": 2.3e+21, "conduction_bottom_at": "Γ", "distance_to_the_next_conduction_band_of_its_spin_eV": 0.0, "hole_mass_mₑ": 4.6, "hole_masses_by_direction_mₑ": {"at 2° from c": 1.7, "along b": 20, "at 2° from the normal to the bc plane": "over 50"}, "hole_density_of_states_mass_mₑ": 7.5, "effective_density_of_valence_states_at_300_K_per_cm3": 5.1e+20, "valence_top_at": "Γ", "distance_to_the_next_valence_band_of_its_spin_eV": 0.07}, "structure": {"cell": {"a": 14.57, "b": 6.811, "c": 10.578, "beta": 122.15}, "sites": [["Gd", "8f", 0.0369, 0.246, 0.4641], ["Gd", "8f", 0.1422, 0.1253, 0.8338], ["Si", "8f", 0.1806, 0.4102, 0.3089], ["O", "8f", 0.0181, 0.0947, 0.8978], ["O", "8f", 0.0909, 0.4966, 0.6465], ["O", "8f", 0.1186, 0.2138, 0.3174], ["O", "8f", 0.1987, 0.4367, 0.9388], ["O", "8f", 0.2049, 0.1433, 0.6729]], "relaxed_in": "r²SCAN", "starting_structure": "a calculated one from the Open Quantum Materials Database"}, "ground_state": {"method": "r²SCAN", "program": "dft", "energy_above_hull_meV_per_atom": 0, "magnetic_order": "antiferromagnetic"}, "notes_on_the_results": {"notes": ["Electrons, whose edge lies at Γ: 120 mₑ at 15° from c, 150 along b and 180 at 15° from the normal to the bc plane, with a harmonic mean of 140. Their density-of-states mass, with all bands and valleys, is 20.4 mₑ. At the edge's own wavevector, the next band of its spin lies 0.05 eV higher. Among the states within 0.1 eV of the edge, that vertical distance falls to zero.", "Holes, whose edge lies at Γ: 1.72 mₑ at 2° from c, 20.1 along b and 57 at 2° from the normal to the bc plane, with a harmonic mean of 4.63. Their density-of-states mass, with all bands and valleys, is 7.47 mₑ. At the edge's own wavevector, the next band of its spin lies 0.17 eV lower. Among the states within 0.1 eV of the edge, that vertical distance falls to about 0.07 eV.", "The conduction bottom is probably gadolinium's empty 4f level, as it chiefly was in 161 of the 162 similar crystals with such heavy electrons whose edges we analysed. The electrons' masses then depend strongly on where that level falls, and in one repeat a second code's was nearly three times as heavy."]}, "run_times": {"this_property": ["r²SCAN single point with band energies, 9 runs (32 atoms, 100 k-points, spin-polarised): from 82 s (bands at 37 k-points) to 4.9 min (bands at 127 k-points) on 16 vCPUs (AMD EPYC), summing to 30 min.", "BoltzTraP2, band interpolation and Boltzmann transport (32 atoms, 74 bands, 516 irreducible k-points): 19 s on 4 vCPUs (AMD EPYC).", "Together these used 8.1 vCPU-hours."]}}